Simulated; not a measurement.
{"formula": "FeNi3", "space_group": "Pm-3m", "property": "magnetic moments under pressure", "method": {"name": "r²SCAN, from cells of slightly less and more volume with the shape and atoms relaxed, at 0 K", "program": "dft", "known_error": "In our tests of r²SCAN on three strongly magnetic metals, the net moment's fall with pressure was within 12% of the measured one in two of them, but three times too small in YFe₂, and in 29 crystals whose d ln m/d ln V was 1 or more, another meta-GGA found no magnetic order in half, and typically differed by a factor of two in the rest."}, "notes": ["The remaining notes are on the crystal's structure and ground state.", "r²SCAN can give a metal moments that are too large, or that the real one lacks, and can choose the wrong order."], "values": {"log_moment_slope_with_log_volume": 0.51, "hydrostatic_bulk_modulus_GPa": 210}, "structure": {"cell": {"a": 3.514}, "sites": [["Fe", "1a", 0, 0, 0], ["Ni", "3c", 0, 0.5, 0.5]], "relaxed_in": "r²SCAN", "starting_structure": "a measured one from the Crystallography Open Database"}, "ground_state": {"method": "r²SCAN", "program": "dft", "energy_above_hull_meV_per_atom": 0, "magnetic_order": "ferromagnetic"}, "notes_on_the_results": {"notes": ["With 2% less and more volume (steps of 0.02 in ln V), and the shape and atoms relaxed, in the same magnetic order, the pressure changes by +4.39 and −4.00 GPa, which is a bulk modulus of 210 GPa.", "The integral of the spin density's size, which is 1.55 μB per atom, changes by −1.05% when squeezed and by +1.01% when stretched, so d ln m/d ln V is 0.51. The net moment changes by −0.044 and +0.041 μB per formula unit."]}, "run_times": {"this_property": ["r²SCAN relaxation in a fixed cell, 3 runs (4 atoms, 5,324 k-points, spin-polarised, 1 step): 9 to 29 s each on 16 vCPUs, summing to 49 s."]}}